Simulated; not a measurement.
{"formula": "Fe", "space_group": "Im-3m", "property": "a first look at the mean thermal expansion and, from orthorhombic up, each axis's", "method": {"name": "quasi-harmonic phonons in a learned potential, starting from the crystal as relaxed in r²SCAN", "program": "the learned potential PET-OMat", "settings": {"potential": "PET-OMat"}, "run_in": "PET-OMat", "by_quantity": ["bulk modulus: PET-OMat, Reuss's bound at 300 K, on a structure that the potential relaxed and DFT didn't", "Grüneisen parameter, linear thermal expansion: PET-OMat, quasi-harmonic to first order, on a structure that the potential relaxed and DFT didn't, at 300 K", "heat capacity: PET-OMat, quasi-harmonic to first order, at constant pressure, on a structure that the potential relaxed and DFT didn't, at 300 K", "mean linear thermal expansion: PET-OMat, quasi-harmonic to first order, on a structure that the potential relaxed and DFT didn't"], "in_general": "The potential, not DFT, relaxes the crystal, whose phonons are calculated with it pulled and pushed. Grüneisen's relation gives the expansion, at the volume of 0 K. A potential's phonons can change erratically with strain. Which axis expands most is often wrong. The potential gives the forces and stresses. Our own scripts relax the crystal and take its compliance and force constants by finite differences, phonopy interpolates those, and the scripts sum over the modes.", "caveats": ["This first-order formula was chosen here over the full quasi-harmonic one because it matched measured expansions better, and this crystal may have been among those compared."]}, "notes": ["Thermal expansion, quasi-harmonic to first order, in the learned potential PET-OMat, which learned PBE. The potential itself relaxed the crystal, to 11.39 Å³ per atom, and every value here is for that structure, which DFT didn't relax. The phonons are on a dense mesh, with the crystal pulled and pushed a little. It leaves out electrons, spins, defects, melting and other changes of phase, and any anharmonicity beyond the modes' shift with strain. PET-OMat takes no spins as input, and learned mostly from parallel ones."], "values": {"mean_linear_thermal_expansion_at_300_K_by_a_learned_potential_in_10⁻⁶/K": 13.3, "mean_linear_thermal_expansion_from_300_to_1000_K_by_a_learned_potential_in_10⁻⁶/K": 14.3, "mean_Grüneisen_parameter_at_300_K_by_a_learned_potential": 1.5, "thermal_pressure_coefficient_at_300_K_by_a_learned_potential_in_MPa/K": 4.93, "Reuss_bulk_modulus_at_300_K_by_a_learned_potential_in_GPa": "124.5 (and 123.0 at 0 K without vibrations)", "heat_capacity_at_constant_pressure_at_300_K_by_a_learned_potential_in_J/(K·mol_of_atoms)": 23.0, "thermal_expansion_along_a_at_300_K_by_a_learned_potential_in_10⁻⁶/K": 13.3, "thermal_expansion_along_b_at_300_K_by_a_learned_potential_in_10⁻⁶/K": 13.3, "thermal_expansion_along_c_at_300_K_by_a_learned_potential_in_10⁻⁶/K": 13.3}, "structure": {"cell": {"a": 2.866}, "sites": [["Fe", "2a", 0, 0, 0]], "relaxed_in": "r²SCAN", "starting_structure": "a measured one from the Crystallography Open Database"}, "notes_on_the_results": {"notes": ["At 300 K the mean linear coefficient is 13.3 × 10⁻⁶/K. The mean coefficient is 6.5 at 100 K, 11.7 at 200 K, 13.9 at 400 K, 14.2 at 500 K, 14.5 at 700 K, 14.6 at 1000 K and 14.7 at 1300 K, and averages 14.3 from 300 to 1000 K. The modes and the stiffness are kept as at 0 K, so a real crystal's coefficient usually rises further when hot.", "At 300 K the coefficient is the mean Grüneisen parameter, 1.50, times the heat capacity, 3.27 J/(K cm³), over three times the bulk modulus, 123.8 GPa by Reuss's bound, all at the volume that zero-point motion gives at 0 K. The first two multiply to the thermal pressure coefficient, by which the pressure rises at fixed volume: 4.93 MPa/K.", "The lowest third of the modes, at 158 cm⁻¹ on average, have a Grüneisen parameter of 1.22, and add 3.8 × 10⁻⁶/K to the mean coefficient. For the middle third (225 cm⁻¹) those are 1.49 and 4.4, and for the highest (283 cm⁻¹) 1.84 and 5.1.", "Zero-point motion changes the static crystal's volume by +0.74%, and warming to 300 K by a further +0.74%. That takes the bulk modulus from the static crystal's 123.0 GPa to 124.5. The heat capacity at 300 K is 22.6 J/(K·mol of atoms) at constant volume, and 23.0 at constant pressure."]}, "run_times": {"this_calculation": ["The learned potential PET-OMat, relaxation (1 atom): 8 s on 4 vCPUs (AMD EPYC).", "The learned potential PET-OMat, relaxation, and quasi-harmonic phonons in supercells (1-atom unit cell): 23 s on 4 vCPUs (AMD EPYC).", "Together these used 2.1 vCPU-minutes."]}}